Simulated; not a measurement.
{"material": "amorphous Al₆₈Y₃₂ oxide", "nominal_atomic_percent": {"Al": 27.2, "O": 60.0, "Y": 12.8}, "how_its_cells_were_made": "The learned potential PET-MAD-S 1.6 cooled 6 melts of about 100 atoms (starting temperature 3500 to 3900 K) at 76 to 85 K/ps, with its pressure corrected to DFT's, to 45% of their starting temperature, and then to 300 K in a few ps. VASP, in r²SCAN+rVV10 without spin, then relaxed each glass's atoms and volume at 0 K. Springs kept the hot anions from pairing. So fast a quench leaves more disorder than a real glass has, and the composition may really crystallise or unmix.", "cells": 6, "density": {"method": "The volume that VASP's r²SCAN+rVV10 gave after the learned potential's quench.", "known_error": "It was 4% from the measured density (root mean square) in 45 oxide glasses and dense films.", "g_per_cm3": 3.9}, "thermal_conductivity": {"method": "Calculated by the harmonic theory of Allen and Feldman, in r²SCAN+rVV10 without spin, by our plane-wave PAW DFT code. That relaxed each cell's atoms again at its volume, to 0.003 eV/Å, and found its force constants by perturbation theory, at 500 eV and Γ. They were interpolated to 4×4×4 wavevectors, with the long-ranged forces of the Born charges. A mode's diffusivity sums its couplings to the others by the heat flux, and we gave that sum's delta function a Gaussian's standard deviation of 1.3 to 1.4 meV, which is four spacings of the lower half of the modes. The modes have Bose–Einstein statistics, and the structure is frozen at every temperature. Anharmonicity, the long free paths of sound waves, any electrons' heat and a film's interfaces are left out.", "known_error": "It usually reads low, and it failed its check on films. For about 55 bulk oxide glasses at room temperature, it gave a median 0.8 of the measured value, and 0.65 to 1.1 for eight in ten. About a quarter of those were measured as diffusivities, which we multiplied by our own heat capacities. For 19 oxide and nitride films the median was 0.8 too, but that range was 0.5 to 1.6, and it predicted the changes between one laboratory's films no better than assuming none. In–Zn and In–Ga–Zn oxides read 0.45 to 0.75, and no oxide of Hf or Zr could be checked. Other temperatures are nearly unchecked, and the cold values can be much lower still, as Si₃N₄'s was at 100 K.", "numerical_tests": "In tests on three to fourteen oxide cells each, other k-points, a higher cutoff or HSE06 moved the value at 300 K by under 2%. Twice the atoms moved Al₂O₃'s by 2%, and SiO₂'s by −1 ± 8%. VASP's force constants, with our own sum, agreed within 3% in two cells.", "cautions": ["Some of these results are doubtful; see the notes after them."], "at_300_k_w_per_m_k": 1.06, "its_standard_error_over_the_cells": 0.01, "by_cell_at_300_k_w_per_m_k": {"1": 1.09, "2": 1.08, "3": 1.0, "4": 1.05, "5": 1.07, "6": 1.08}, "thermal_diffusivity_at_300_k_mm2_per_s": 0.447, "by_temperature_w_per_m_k": {"100 K": 0.465, "150 K": 0.686, "200 K": 0.852, "250 K": 0.974, "300 K": 1.06, "400 K": 1.18, "500 K": 1.24, "600 K": 1.28}, "notes_on_the_results": {"cautions": ["In cell 1, some interpolated modes away from Γ are imaginary, and are left out.", "In cell 1, halving or doubling the Gaussian changes the value at 300 K by 12%.", "In cell 1, halving or doubling the Gaussian changes the value at 100 K by 26%."]}}, "minimum_thermal_conductivity": {"method": "Cahill and Pohl's formula, for comparison, with the speeds of sound from Voigt's averages of VASP's r²SCAN+rVV10 elastic constants. For those a learned potential proposed how the ions follow a strain.", "known_error": "For about 75 oxides and nitrides, the value at 300 K was a median 1.0 times the measured one, and 0.7 to 1.6 for eight in ten. Such cells' Young's moduli average about a fifth under the measured ones, so the speeds are probably a tenth low.", "longitudinal_and_transverse_speeds_km_per_s": [6.54, 3.56], "at_300_k_w_per_m_k": 1.2, "at_high_temperature_w_per_m_k": 1.4}, "thermodynamics": {"method": "Our harmonic sums over the same r²SCAN+rVV10 modes of our DFT code, at constant volume.", "known_error": "They weren't checked against measurements. They leave out anharmonicity, expansion, the glass transition and the configurational entropy.", "heat_capacity_j_per_g_k": {"100 K": 0.209, "150 K": 0.342, "200 K": 0.453, "250 K": 0.541, "300 K": 0.609, "400 K": 0.701, "500 K": 0.755, "600 K": 0.789}, "vibrational_entropy_at_300_k_j_per_k_and_mole_of_atoms": 16.0, "zero_point_energy_mev_per_atom": 81.0}, "vibrations": {"method": "Our sums over the same harmonic r²SCAN+rVV10 modes and Allen–Feldman diffusivities of our DFT code, with the cells pooled. A participation ratio is 1 where all atoms share a mode's energy equally.", "known_error": "They weren't checked against measurements. In four cells of various glasses, VASP's wavenumbers agreed within about 5 cm⁻¹ (root mean square). So small a cell describes the lowest band poorly, and overstates a localised mode's participation ratio.", "columns": ["per cent of the modes", "their mean diffusivity in mm²/s", "per cent of the conductivity at 300 K", "their mean participation ratio at Γ", "per cent of the infrared intensity at Γ, by the Born charges of every cell"], "by_wavenumber_per_cm": {"0 to 50": [0.6, 1.901, 3.9, 0.15, 0.1], "50 to 100": [4.2, 0.71, 9.5, 0.19, 0.8], "100 to 150": [6.7, 0.572, 12.0, 0.27, 1.9], "150 to 200": [7.6, 0.533, 12.4, 0.37, 3.0], "200 to 250": [7.7, 0.487, 11.0, 0.45, 3.6], "250 to 300": [7.7, 0.447, 9.6, 0.48, 4.0], "300 to 350": [7.7, 0.421, 8.6, 0.47, 5.8], "350 to 400": [7.2, 0.398, 7.2, 0.45, 7.6], "400 to 450": [6.7, 0.401, 6.2, 0.43, 7.2], "450 to 500": [6.3, 0.367, 4.9, 0.4, 6.8], "500 to 550": [5.4, 0.337, 3.6, 0.38, 8.1], "550 to 600": [4.9, 0.314, 2.7, 0.35, 7.4], "600 to 650": [4.8, 0.283, 2.2, 0.33, 7.8], "650 to 700": [4.8, 0.274, 1.9, 0.28, 9.3], "700 to 750": [4.4, 0.247, 1.4, 0.26, 6.7], "750 to 800": [4.4, 0.214, 1.1, 0.22, 7.2], "800 to 850": [3.8, 0.218, 0.8, 0.19, 5.7], "850 to 900": [2.9, 0.237, 0.6, 0.15, 4.0], "900 to 950": [1.7, 0.203, 0.3, 0.08, 2.4], "950 to 1000": [0.5, 0.097, 0.0, 0.03, 0.4]}}, "dielectric_response": {"method": "Perturbation theory in r²SCAN+rVV10 by our DFT code, on a shifted 2×2×2 mesh, with the ions' part from the harmonic modes at Γ. One soft mode can dominate that part in a cell, so these are medians over every cell.", "known_error": "These weren't themselves checked against measurements. In 356 oxide cells both constants were a median 2% above those of a method in VASP, whose static constant erred by about 25% against measured oxides. That one was 1.6 to 1.8 times too high for five of nine films with much La or Zr, and only 0.4 to 0.6 of the four highest measured constants, those of Nb₂O₅, SrTa₂O₆, LaLuO₃ and a bismuth borate.", "electronic_dielectric_constant": 3.18, "static_dielectric_constant": 11.5, "mean_born_charges_e": {"Al": 2.71, "O": -2.01, "Y": 3.63}}, "run_times": ["r²SCAN+rVV10 relaxation, perturbation theory with a field and Allen–Feldman sums in our DFT code, 6 runs (100 atoms): 313 to 556 s each on 16 vCPUs (AMD EPYC, Intel Xeon)."]}